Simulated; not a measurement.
{"material": "amorphous Si₀.₈Ga₀.₂O₁.₉ on 4H-SiC", "family": "amorphous insulators on GaN and silicon carbide", "design": {"channel": "4H-SiC", "host": "Si", "guest": "Ga", "share": 0.2, "nitrogen": 0}, "what": "one periodic stack of amorphous Si₀.₈Ga₀.₂O₁.₉ and 4H-SiC(0001), with two interfaces", "formula": "Ga8C120H24O88Si152", "method": "Quenched from the melt with the learned potential PET-MAD, and partly relaxed in r²SCAN with the channel's inner planes held. The barriers use this stack's line-up, HSE06 edges for the channel, and dielectric-dependent PBE0 edges for the vibrating glass. The channel is two mirrored halves, whose backs are capped with hydrogen and face each other across a gap.", "check_against_measurements": {"summary": "Barriers for holes were compared with 18 photoemission values from three groups, mostly of simple oxides on GaN. A change of insulator within one group's values was 0.63 eV off, against 1.03 eV for predicting no change, but among the metal oxides alone it was hardly better than predicting no change. Barriers for electrons failed the same check (1.6 eV off, no better than no change), and oxynitrides, the interface's own dipole and the other properties are unchecked.", "properties": {"barrier for holes": {"bar": "missed, with an error in a change of 0.63 eV, where 0.5 was allowed and predicting no change gives 1.03", "least_change_taken_as_resolved": "0.65 eV"}}, "failed": {"barrier for electrons": "an error in a change of 1.63 eV, against a bar of 0.50 and 1.60 for predicting no change"}}, "known_limit": "Against 12 measured cases on GaN and SiC, ten of this method's conduction edges were within about 0.8 eV, as often high as low. MgO's was about 3 eV too low, and that of an oxide of Al and Ti 1.5 eV too high. So a change in the barrier for electrons between insulators was no better than predicting none.", "caveats": ["By our own rule, a cell is partly crystallised if its cations' strongest Bragg peak is over half a perfect crystal's. Glassy ones have 0.15 to 0.4 of it, and some lie between.", "The hybrid's gaps of these glasses can miss those of real films by about 2 eV either way. Silica's is 9.9 eV against a measured 8.9 (Afanas'ev and Stesmans, 2000), and MgO's barriers on GaN are 2.3 eV for holes and 0.1 for electrons, against a measured 1.2 and 2.8 (Supardan and colleagues, 2019)."], "against_photoemission": "This very pair wasn't compared. In the check's SiO₂ on 4H-SiC, the insulator's conduction edge over the channel's valence edge is 0.13 eV above one group's measured value, and the barrier for holes is 0.88 eV above one group's measured value. This design may miss by another amount.", "quench_ps": 13.8, "partly_crystallised": false, "strongest_bragg_peak_of_the_cations": 0.2, "barriers_ev": {"electrons": 1.357, "holes": 3.726}, "r2scan_gap_at_one_k_point_ev": 2.716, "largest_force_left_ev_angstrom": 0.125, "structure_from_learned_potential": {"lattice_angstrom": [[9.228, 5.328, 0.0], [-9.228, 5.328, 0.0], [0.0, 0.0, 48.449]], "sites_fractional": [["Si", 0.9942, 0.5041, 0.5666], ["Si", 0.169, 0.8304, 0.5661], ["Si", 0.0002, 0.0006, 0.5653], ["Si", 0.1633, 0.3316, 0.5642], ["Si", 0.3204, 0.6556, 0.5648], ["Si", 0.3314, 0.1672, 0.5648], ["Si", 0.495, 0.5038, 0.5656], ["Si", 0.6709, 0.8328, 0.567], ["Si", 0.4947, 0.0023, 0.5676], ["Si", 0.6683, 0.3307, 0.5652], ["Si", 0.8264, 0.6616, 0.5648], ["Si", 0.834, 0.165, 0.5644], ["C", 0.1616, 0.6646, 0.5519], ["C", 0.331, 0.9993, 0.5525], ["C", 0.1656, 0.166, 0.5517], ["C", 0.3289, 0.4961, 0.5511], ["C", 0.4964, 0.8308, 0.5563], ["C", 0.5008, 0.3358, 0.5538], ["C", 0.6637, 0.6663, 0.5523], ["C", 0.8327, 0.9978, 0.552], ["C", 0.6642, 0.1619, 0.5529], ["C", 0.8298, 0.4981, 0.5517], ["C", 0.9993, 0.8314, 0.5543], ["C", 0.9979, 0.3373, 0.5528], ["Si", 0.1654, 0.6659, 0.5134], ["Si", 0.3329, 0.9996, 0.5137], ["Si", 0.1665, 0.1665, 0.5132], ["Si", 0.3324, 0.4991, 0.513], ["Si", 0.4997, 0.8334, 0.5149], ["Si", 0.5004, 0.3343, 0.5141], ["Si", 0.6661, 0.6667, 0.5136], ["Si", 0.833, 0.9993, 0.5135], ["Si", 0.6659, 0.1654, 0.5138], ["Si", 0.8328, 0.4994, 0.5133], ["Si", 0.0002, 0.8332, 0.5142], ["Si", 0.9997, 0.3348, 0.5137], ["C", 0.1667, 0.5, 0.5008], ["C", 0.3333, 0.8333, 0.5008], ["C", 0.1667, 1.0, 0.5008], ["C", 0.3333, 0.3333, 0.5008], ["C", 0.5, 0.6667, 0.5008], ["C", 0.5, 0.1667, 0.5008], ["C", 0.6667, 0.5, 0.5008], ["C", 0.8333, 0.8333, 0.5008], ["C", 0.6667, 1.0, 0.5008], ["C", 0.8333, 0.3333, 0.5008], ["C", 0.0, 0.6667, 0.5008], ["C", 0.0, 0.1667, 0.5008], ["Si", 0.1667, 0.5, 0.4617], ["Si", 0.3333, 0.8333, 0.4617], ["Si", 0.1667, 1.0, 0.4617], ["Si", 0.3333, 0.3333, 0.4617], ["Si", 0.5, 0.6667, 0.4617], ["Si", 0.5, 0.1667, 0.4617], ["Si", 0.6667, 0.5, 0.4617], ["Si", 0.8333, 0.8333, 0.4617], ["Si", 0.6667, 1.0, 0.4617], ["Si", 0.8333, 0.3333, 0.4617], ["Si", 0.0, 0.6667, 0.4617], ["Si", 0.0, 0.1667, 0.4617], ["C", 0.1667, 0.6667, 0.4487], ["C", 0.3333, 0.0, 0.4487], ["C", 0.1667, 0.1667, 0.4487], ["C", 0.3333, 0.5, 0.4487], ["C", 0.5, 0.8333, 0.4487], ["C", 0.5, 0.3333, 0.4487], ["C", 0.6667, 0.6667, 0.4487], ["C", 0.8333, 0.0, 0.4487], ["C", 0.6667, 0.1667, 0.4487], ["C", 0.8333, 0.5, 0.4487], ["C", 0.0, 0.8333, 0.4487], ["C", 0.0, 0.3333, 0.4487], ["Si", 0.1667, 0.6667, 0.4097], ["Si", 0.3333, 0.0, 0.4097], ["Si", 0.1667, 0.1667, 0.4097], ["Si", 0.3333, 0.5, 0.4097], ["Si", 0.5, 0.8333, 0.4097], ["Si", 0.5, 0.3333, 0.4097], ["Si", 0.6667, 0.6667, 0.4097], ["Si", 0.8333, 0.0, 0.4097], ["Si", 0.6667, 0.1667, 0.4097], ["Si", 0.8333, 0.5, 0.4097], ["Si", 0.0, 0.8333, 0.4097], ["Si", 0.0, 0.3333, 0.4097], ["C", 1.0, 0.5, 0.3968], ["C", 0.1667, 0.8333, 0.3968], ["C", 0.0, 0.0, 0.3968], ["C", 0.1667, 0.3333, 0.3968], ["C", 0.3333, 0.6667, 0.3968], ["C", 0.3333, 0.1667, 0.3968], ["C", 0.5, 0.5, 0.3968], ["C", 0.6667, 0.8333, 0.3968], ["C", 0.5, 1.0, 0.3968], ["C", 0.6667, 0.3333, 0.3968], ["C", 0.8333, 0.6667, 0.3968], ["C", 0.8333, 0.1667, 0.3968], ["Si", 1.0, 0.5, 0.3578], ["Si", 0.1667, 0.8333, 0.3578], ["Si", 0.0, 0.0, 0.3578], ["Si", 0.1667, 0.3333, 0.3578], ["Si", 0.3333, 0.6667, 0.3578], ["Si", 0.3333, 0.1667, 0.3578], ["Si", 0.5, 0.5, 0.3578], ["Si", 0.6667, 0.8333, 0.3578], ["Si", 0.5, 1.0, 0.3578], ["Si", 0.6667, 0.3333, 0.3578], ["Si", 0.8333, 0.6667, 0.3578], ["Si", 0.8333, 0.1667, 0.3578], ["C", 0.1667, 0.6667, 0.3447], ["C", 0.3333, 0.0, 0.3447], ["C", 0.1667, 0.1667, 0.3447], ["C", 0.3333, 0.5, 0.3447], ["C", 0.5, 0.8333, 0.3447], ["C", 0.5, 0.3333, 0.3447], ["C", 0.6667, 0.6667, 0.3447], ["C", 0.8333, 0.0, 0.3447], ["C", 0.6667, 0.1667, 0.3447], ["C", 0.8333, 0.5, 0.3447], ["C", 0.0, 0.8333, 0.3447], ["C", 0.0, 0.3333, 0.3447], ["H", 0.1667, 0.6667, 0.3226], ["H", 0.3333, 0.0, 0.3226], ["H", 0.1667, 0.1667, 0.3226], ["H", 0.3333, 0.5, 0.3226], ["H", 0.5, 0.8333, 0.3226], ["H", 0.5, 0.3333, 0.3226], ["H", 0.6667, 0.6667, 0.3226], ["H", 0.8333, 0.0, 0.3226], ["H", 0.6667, 0.1667, 0.3226], ["H", 0.8333, 0.5, 0.3226], ["H", 0.0, 0.8333, 0.3226], ["H", 0.0, 0.3333, 0.3226], ["Si", 0.0056, 0.5062, 0.0012], ["Si", 0.1749, 0.8388, 0.0012], ["Si", 0.0048, 0.0049, 1.0], ["Si", 0.1696, 0.3401, 1.0], ["Si", 0.3364, 0.6693, 0.001], ["Si", 0.3368, 0.1666, 0.9997], ["Si", 0.5027, 0.5023, 0.9995], ["Si", 0.6646, 0.8346, 0.9995], ["Si", 0.5013, 0.0029, 0.002], ["Si", 0.6716, 0.3351, 0.9982], ["Si", 0.8361, 0.6782, 0.9984], ["Si", 0.8352, 0.1728, 0.9989], ["C", 0.1708, 0.671, 0.0141], ["C", 0.336, 0.004, 0.015], ["C", 0.1707, 0.1722, 0.0118], ["C", 0.3369, 0.5026, 0.0135], ["C", 0.501, 0.8356, 0.0135], ["C", 0.504, 0.3351, 0.0116], ["C", 0.6687, 0.6698, 0.0128], ["C", 0.835, 0.0037, 0.0115], ["C", 0.6698, 0.1704, 0.0131], ["C", 0.8357, 0.507, 0.0109], ["C", 0.0043, 0.8372, 0.0125], ["C", 0.0014, 0.3361, 0.0134], ["Si", 0.1675, 0.6675, 0.0525], ["Si", 0.3337, 0.0008, 0.0528], ["Si", 0.1675, 0.1678, 0.0516], ["Si", 0.334, 0.5003, 0.0521], ["Si", 0.5, 0.8333, 0.0522], ["Si", 0.5009, 0.3334, 0.0513], ["Si", 0.6671, 0.6671, 0.0517], ["Si", 0.8335, 0.0008, 0.0513], ["Si", 0.6674, 0.1677, 0.0519], ["Si", 0.8332, 0.5014, 0.0512], ["Si", 0.0003, 0.8335, 0.0518], ["Si", 0.0, 0.3334, 0.052], ["C", 0.1667, 0.5, 0.0648], ["C", 0.3333, 0.8333, 0.0648], ["C", 0.1667, 1.0, 0.0648], ["C", 0.3333, 0.3333, 0.0648], ["C", 0.5, 0.6667, 0.0648], ["C", 0.5, 0.1667, 0.0648], ["C", 0.6667, 0.5, 0.0648], ["C", 0.8333, 0.8333, 0.0648], ["C", 0.6667, 1.0, 0.0648], ["C", 0.8333, 0.3333, 0.0648], ["C", 0.0, 0.6667, 0.0648], ["C", 0.0, 0.1667, 0.0648], ["Si", 0.1667, 0.5, 0.1039], ["Si", 0.3333, 0.8333, 0.1039], ["Si", 0.1667, 1.0, 0.1039], ["Si", 0.3333, 0.3333, 0.1039], ["Si", 0.5, 0.6667, 0.1039], ["Si", 0.5, 0.1667, 0.1039], ["Si", 0.6667, 0.5, 0.1039], ["Si", 0.8333, 0.8333, 0.1039], ["Si", 0.6667, 1.0, 0.1039], ["Si", 0.8333, 0.3333, 0.1039], ["Si", 0.0, 0.6667, 0.1039], ["Si", 0.0, 0.1667, 0.1039], ["C", 0.1667, 0.6667, 0.117], ["C", 0.3333, 0.0, 0.117], ["C", 0.1667, 0.1667, 0.117], ["C", 0.3333, 0.5, 0.117], ["C", 0.5, 0.8333, 0.117], ["C", 0.5, 0.3333, 0.117], ["C", 0.6667, 0.6667, 0.117], ["C", 0.8333, 0.0, 0.117], ["C", 0.6667, 0.1667, 0.117], ["C", 0.8333, 0.5, 0.117], ["C", 0.0, 0.8333, 0.117], ["C", 0.0, 0.3333, 0.117], ["Si", 0.1667, 0.6667, 0.1559], ["Si", 0.3333, 0.0, 0.1559], ["Si", 0.1667, 0.1667, 0.1559], ["Si", 0.3333, 0.5, 0.1559], ["Si", 0.5, 0.8333, 0.1559], ["Si", 0.5, 0.3333, 0.1559], ["Si", 0.6667, 0.6667, 0.1559], ["Si", 0.8333, 0.0, 0.1559], ["Si", 0.6667, 0.1667, 0.1559], ["Si", 0.8333, 0.5, 0.1559], ["Si", 0.0, 0.8333, 0.1559], ["Si", 0.0, 0.3333, 0.1559], ["C", 1.0, 0.5, 0.1688], ["C", 0.1667, 0.8333, 0.1688], ["C", 0.0, 0.0, 0.1688], ["C", 0.1667, 0.3333, 0.1688], ["C", 0.3333, 0.6667, 0.1688], ["C", 0.3333, 0.1667, 0.1688], ["C", 0.5, 0.5, 0.1688], ["C", 0.6667, 0.8333, 0.1688], ["C", 0.5, 1.0, 0.1688], ["C", 0.6667, 0.3333, 0.1688], ["C", 0.8333, 0.6667, 0.1688], ["C", 0.8333, 0.1667, 0.1688], ["Si", 1.0, 0.5, 0.2079], ["Si", 0.1667, 0.8333, 0.2079], ["Si", 0.0, 0.0, 0.2079], ["Si", 0.1667, 0.3333, 0.2079], ["Si", 0.3333, 0.6667, 0.2079], ["Si", 0.3333, 0.1667, 0.2079], ["Si", 0.5, 0.5, 0.2079], ["Si", 0.6667, 0.8333, 0.2079], ["Si", 0.5, 1.0, 0.2079], ["Si", 0.6667, 0.3333, 0.2079], ["Si", 0.8333, 0.6667, 0.2079], ["Si", 0.8333, 0.1667, 0.2079], ["C", 0.1667, 0.6667, 0.2209], ["C", 0.3333, 0.0, 0.2209], ["C", 0.1667, 0.1667, 0.2209], ["C", 0.3333, 0.5, 0.2209], ["C", 0.5, 0.8333, 0.2209], ["C", 0.5, 0.3333, 0.2209], ["C", 0.6667, 0.6667, 0.2209], ["C", 0.8333, 0.0, 0.2209], ["C", 0.6667, 0.1667, 0.2209], ["C", 0.8333, 0.5, 0.2209], ["C", 0.0, 0.8333, 0.2209], ["C", 0.0, 0.3333, 0.2209], ["H", 0.1667, 0.6667, 0.243], ["H", 0.3333, 0.0, 0.243], ["H", 0.1667, 0.1667, 0.243], ["H", 0.3333, 0.5, 0.243], ["H", 0.5, 0.8333, 0.243], ["H", 0.5, 0.3333, 0.243], ["H", 0.6667, 0.6667, 0.243], ["H", 0.8333, 0.0, 0.243], ["H", 0.6667, 0.1667, 0.243], ["H", 0.8333, 0.5, 0.243], ["H", 0.0, 0.8333, 0.243], ["H", 0.0, 0.3333, 0.243], ["Si", 0.796, 0.847, 0.7269], ["O", 0.1788, 0.852, 0.6993], ["Si", 0.0266, 0.7825, 0.8947], ["O", 0.4371, 0.57, 0.7009], ["O", 0.5217, 0.2233, 0.6399], ["O", 0.1707, 0.4925, 0.7566], ["O", 0.4506, 0.3603, 0.6851], ["O", 0.3668, 0.003, 0.9219], ["O", 0.6161, 0.6637, 0.9094], ["O", 0.6487, 0.1386, 0.9237], ["O", 0.8791, 0.3804, 0.923], ["O", 0.0084, 0.026, 0.599], ["Ga", 0.3259, 0.408, 0.8231], ["O", 0.4867, 0.4298, 0.8392], ["O", 0.816, 0.4301, 0.7461], ["Si", 0.9355, 0.867, 0.9451], ["Si", 0.1762, 0.817, 0.6331], ["Ga", 0.6677, 0.5185, 0.8199], ["O", 0.786, 0.4708, 0.6414], ["Si", 0.2121, 0.9445, 0.8466], ["O", 0.7262, 0.9491, 0.6488], ["O", 0.438, 0.694, 0.7481], ["O", 0.053, 0.8572, 0.833], ["O", 0.2159, 0.3271, 0.7174], ["O", 0.1003, 0.2053, 0.7652], ["Ga", 0.4879, 0.2572, 0.8523], ["O", 0.6865, 0.3204, 0.5982], ["Si", 0.0694, 0.8529, 0.7223], ["O", 0.6984, 0.1481, 0.7315], ["O", 0.6889, 0.3298, 0.9644], ["O", 0.4999, 0.8044, 0.8389], ["O", 0.6137, 0.4534, 0.7829], ["Si", 0.3367, 0.7475, 0.8279], ["Si", 0.1458, 0.0804, 0.7703], ["O", 0.2022, 0.8559, 0.9676], ["O", 0.1534, 0.9952, 0.7427], ["Si", 0.7022, 0.253, 0.7563], ["O", 0.2297, 0.7367, 0.6549], ["O", 0.032, 0.5151, 0.9679], ["O", 0.0186, 0.9543, 0.789], ["Si", 0.8355, 0.1376, 0.7216], ["O", 0.4778, 0.7434, 0.6287], ["O", 0.7032, 0.0883, 0.8412], ["O", 0.335, 0.1667, 0.5985], ["Si", 0.9415, 0.7991, 0.8078], ["O", 0.5156, 0.9645, 0.8821], ["O", 0.0027, 0.733, 0.6374], ["Si", 0.3303, 0.605, 0.7734], ["O", 0.5378, 0.2202, 0.755], ["O", 0.0448, 0.8424, 0.9262], ["O", 0.7602, 0.2145, 0.6451], ["Si", 0.6131, 0.9425, 0.8585], ["O", 0.1693, 0.3657, 0.9663], ["Ga", 0.7718, 0.2558, 0.822], ["O", 0.6469, 0.8236, 0.9664], ["O", 0.0121, 0.0005, 0.9663], ["Si", 0.479, 0.7249, 0.7157], ["O", 0.9778, 0.5256, 0.6003], ["Si", 0.3445, 0.9992, 0.9545], ["Si", 0.4739, 0.3175, 0.7668], ["Si", 0.0863, 0.4277, 0.8457], ["O", 0.0166, 0.6267, 0.895], ["O", 0.7162, 0.8904, 0.8739], ["O", 0.3201, 0.651, 0.967], ["O", 0.0019, 0.6947, 0.7381], ["Si", 0.2257, 0.7349, 0.6886], ["O", 0.8449, 0.1321, 0.689], ["Si", 0.0054, 0.1689, 0.6106], ["O", 0.836, 0.7142, 0.964], ["O", 0.8121, 0.6428, 0.5981], ["O", 0.4765, 0.5269, 0.5984], ["O", 0.7049, 0.8351, 0.5999], ["Si", 0.4027, 0.0992, 0.62], ["O", 0.4553, 0.4016, 0.7407], ["Si", 0.763, 0.2605, 0.944], ["O", 0.6508, 0.8202, 0.7102], ["Si", 0.826, 0.117, 0.6563], ["O", 0.3215, 0.7164, 0.7943], ["O", 0.1636, 0.522, 0.9221], ["O", 0.8739, 0.763, 0.8829], ["O", 0.3371, 0.1405, 0.9662], ["O", 0.9704, 0.3002, 0.7311], ["O", 0.8596, 0.1638, 0.5976], ["Ga", 0.6033, 0.6652, 0.946], ["O", 0.4856, 0.0019, 0.9686], ["Ga", 0.0087, 0.5226, 0.7319], ["O", 0.9351, 0.6649, 0.7906], ["O", 0.4819, 0.0269, 0.6011], ["Ga", 0.4953, 0.5154, 0.6627], ["O", 0.856, 0.015, 0.737], ["O", 0.1581, 0.3258, 0.8397], ["O", 0.115, 0.5742, 0.7007], ["Si", 0.6912, 0.3034, 0.6317], ["O", 0.1905, 0.8183, 0.5992], ["O", 0.1707, 0.8993, 0.8786], ["Si", 0.8945, 0.5917, 0.6196], ["O", 0.6567, 0.6709, 0.6489], ["O", 0.8387, 0.9001, 0.9237], ["Ga", 0.8131, 0.6, 0.7613], ["Si", 0.1243, 0.3281, 0.7437], ["O", 0.317, 0.197, 0.7809], ["O", 0.9869, 0.1735, 0.6433], ["Si", 0.3788, 0.5774, 0.6176], ["Si", 0.7572, 0.8041, 0.8959], ["O", 0.3897, 0.7885, 0.7001], ["O", 0.6673, 0.3488, 0.8329], ["O", 0.3073, 0.1167, 0.8414], ["O", 0.5054, 0.5035, 0.9659], ["O", 0.9602, 0.3945, 0.8244], ["Si", 0.0177, 0.4822, 0.9042], ["O", 0.367, 0.4959, 0.7897], ["O", 0.9302, 0.856, 0.7088], ["O", 0.7499, 0.7212, 0.7494], ["O", 0.8326, 0.1908, 0.9652], ["O", 0.1473, 0.3104, 0.598], ["Si", 0.3883, 0.4028, 0.7113], ["Si", 0.5134, 0.0834, 0.9026], ["O", 0.0254, 0.4003, 0.877], ["O", 0.7512, 0.2223, 0.7848], ["O", 0.7739, 0.7171, 0.8197], ["O", 0.2736, 0.6024, 0.5969], ["O", 0.3304, 0.4723, 0.6438], ["Si", 0.6486, 0.7996, 0.6321], ["Si", 0.1727, 0.5121, 0.9547], ["O", 0.2744, 0.9875, 0.64], ["O", 0.3028, 0.8749, 0.8333], ["O", 0.5206, 0.2182, 0.8865], ["O", 0.2244, 0.5946, 0.8423]]}, "structure_after_r2scan": {"lattice_angstrom": [[9.228, 5.328, 0.0], [-9.228, 5.328, 0.0], [0.0, 0.0, 48.449]], "sites_fractional": [["Si", 0.995, 0.502, 0.5663], ["Si", 0.1686, 0.829, 0.5659], ["Si", 0.0001, 0.9995, 0.5654], ["Si", 0.1637, 0.3305, 0.5641], ["Si", 0.3218, 0.6555, 0.5651], ["Si", 0.3311, 0.1649, 0.565], ["Si", 0.4953, 0.5019, 0.5655], ["Si", 0.6708, 0.8309, 0.567], ["Si", 0.4949, 0.0004, 0.5673], ["Si", 0.6686, 0.3291, 0.5651], ["Si", 0.8269, 0.6598, 0.5651], ["Si", 0.8342, 0.1641, 0.5644], ["C", 0.1625, 0.6635, 0.552], ["C", 0.3308, 0.9979, 0.5525], ["C", 0.1661, 0.1648, 0.5519], ["C", 0.3293, 0.4955, 0.5513], ["C", 0.4971, 0.8299, 0.5562], ["C", 0.5005, 0.3339, 0.5541], ["C", 0.6643, 0.6647, 0.5525], ["C", 0.8324, 0.9967, 0.5521], ["C", 0.6644, 0.1608, 0.5529], ["C", 0.83, 0.4969, 0.5518], ["C", 0.999, 0.8301, 0.5545], ["C", 0.9982, 0.3357, 0.5527], ["Si", 0.1656, 0.6657, 0.5135], ["Si", 0.3328, 0.9993, 0.5137], ["Si", 0.1667, 0.1662, 0.5133], ["Si", 0.3324, 0.4988, 0.5131], ["Si", 0.4997, 0.8331, 0.5148], ["Si", 0.5004, 0.334, 0.5141], ["Si", 0.6663, 0.6663, 0.5137], ["Si", 0.8329, 0.999, 0.5135], ["Si", 0.666, 0.1651, 0.5138], ["Si", 0.8328, 0.4992, 0.5134], ["Si", 0.0001, 0.833, 0.5143], ["Si", 0.9998, 0.3347, 0.5137], ["C", 0.1667, 0.5, 0.5008], ["C", 0.3333, 0.8333, 0.5008], ["C", 0.1667, 1.0, 0.5008], ["C", 0.3333, 0.3333, 0.5008], ["C", 0.5, 0.6667, 0.5008], ["C", 0.5, 0.1667, 0.5008], ["C", 0.6667, 0.5, 0.5008], ["C", 0.8333, 0.8333, 0.5008], ["C", 0.6667, 1.0, 0.5008], ["C", 0.8333, 0.3333, 0.5008], ["C", 0.0, 0.6667, 0.5008], ["C", 0.0, 0.1667, 0.5008], ["Si", 0.1667, 0.5, 0.4617], ["Si", 0.3333, 0.8333, 0.4617], ["Si", 0.1667, 1.0, 0.4617], ["Si", 0.3333, 0.3333, 0.4617], ["Si", 0.5, 0.6667, 0.4617], ["Si", 0.5, 0.1667, 0.4617], ["Si", 0.6667, 0.5, 0.4617], ["Si", 0.8333, 0.8333, 0.4617], ["Si", 0.6667, 1.0, 0.4617], ["Si", 0.8333, 0.3333, 0.4617], ["Si", 0.0, 0.6667, 0.4617], ["Si", 0.0, 0.1667, 0.4617], ["C", 0.1667, 0.6667, 0.4487], ["C", 0.3333, 0.0, 0.4487], ["C", 0.1667, 0.1667, 0.4487], ["C", 0.3333, 0.5, 0.4487], ["C", 0.5, 0.8333, 0.4487], ["C", 0.5, 0.3333, 0.4487], ["C", 0.6667, 0.6667, 0.4487], ["C", 0.8333, 0.0, 0.4487], ["C", 0.6667, 0.1667, 0.4487], ["C", 0.8333, 0.5, 0.4487], ["C", 0.0, 0.8333, 0.4487], ["C", 0.0, 0.3333, 0.4487], ["Si", 0.1667, 0.6667, 0.4097], ["Si", 0.3333, 0.0, 0.4097], ["Si", 0.1667, 0.1667, 0.4097], ["Si", 0.3333, 0.5, 0.4097], ["Si", 0.5, 0.8333, 0.4097], ["Si", 0.5, 0.3333, 0.4097], ["Si", 0.6667, 0.6667, 0.4097], ["Si", 0.8333, 0.0, 0.4097], ["Si", 0.6667, 0.1667, 0.4097], ["Si", 0.8333, 0.5, 0.4097], ["Si", 0.0, 0.8333, 0.4097], ["Si", 0.0, 0.3333, 0.4097], ["C", 1.0, 0.5, 0.3968], ["C", 0.1667, 0.8333, 0.3968], ["C", 0.0, 0.0, 0.3968], ["C", 0.1667, 0.3333, 0.3968], ["C", 0.3333, 0.6667, 0.3968], ["C", 0.3333, 0.1667, 0.3968], ["C", 0.5, 0.5, 0.3968], ["C", 0.6667, 0.8333, 0.3968], ["C", 0.5, 1.0, 0.3968], ["C", 0.6667, 0.3333, 0.3968], ["C", 0.8333, 0.6667, 0.3968], ["C", 0.8333, 0.1667, 0.3968], ["Si", 1.0, 0.5, 0.3578], ["Si", 0.1667, 0.8333, 0.3578], ["Si", 0.0, 0.0, 0.3578], ["Si", 0.1667, 0.3333, 0.3578], ["Si", 0.3333, 0.6667, 0.3578], ["Si", 0.3333, 0.1667, 0.3578], ["Si", 0.5, 0.5, 0.3578], ["Si", 0.6667, 0.8333, 0.3578], ["Si", 0.5, 1.0, 0.3578], ["Si", 0.6667, 0.3333, 0.3578], ["Si", 0.8333, 0.6667, 0.3578], ["Si", 0.8333, 0.1667, 0.3578], ["C", 0.1667, 0.6667, 0.3447], ["C", 0.3333, 0.0, 0.3447], ["C", 0.1667, 0.1667, 0.3447], ["C", 0.3333, 0.5, 0.3447], ["C", 0.5, 0.8333, 0.3447], ["C", 0.5, 0.3333, 0.3447], ["C", 0.6667, 0.6667, 0.3447], ["C", 0.8333, 0.0, 0.3447], ["C", 0.6667, 0.1667, 0.3447], ["C", 0.8333, 0.5, 0.3447], ["C", 0.0, 0.8333, 0.3447], ["C", 0.0, 0.3333, 0.3447], ["H", 0.1667, 0.6667, 0.3226], ["H", 0.3333, 0.0, 0.3226], ["H", 0.1667, 0.1667, 0.3226], ["H", 0.3333, 0.5, 0.3226], ["H", 0.5, 0.8333, 0.3226], ["H", 0.5, 0.3333, 0.3226], ["H", 0.6667, 0.6667, 0.3226], ["H", 0.8333, 0.0, 0.3226], ["H", 0.6667, 0.1667, 0.3226], ["H", 0.8333, 0.5, 0.3226], ["H", 0.0, 0.8333, 0.3226], ["H", 0.0, 0.3333, 0.3226], ["Si", 0.0041, 0.5044, 0.0011], ["Si", 0.1728, 0.8369, 0.0014], ["Si", 0.0028, 0.0015, 0.9996], ["Si", 0.1679, 0.3383, 0.9999], ["Si", 0.3351, 0.6676, 0.0011], ["Si", 0.3357, 0.1654, 0.9997], ["Si", 0.5008, 0.5002, 0.9998], ["Si", 0.6635, 0.833, 0.9998], ["Si", 0.4997, 0.0009, 0.002], ["Si", 0.6706, 0.3329, 0.9982], ["Si", 0.8338, 0.6747, 0.9991], ["Si", 0.8333, 0.1698, 0.9991], ["C", 0.1694, 0.6696, 0.014], ["C", 0.3348, 0.0025, 0.015], ["C", 0.1689, 0.17, 0.0114], ["C", 0.3354, 0.5008, 0.0135], ["C", 0.5, 0.8343, 0.0135], ["C", 0.5031, 0.3335, 0.0115], ["C", 0.667, 0.668, 0.0131], ["C", 0.8344, 0.0019, 0.0114], ["C", 0.6682, 0.1681, 0.0131], ["C", 0.8344, 0.5046, 0.011], ["C", 0.0027, 0.8352, 0.0128], ["C", 0.9996, 0.3342, 0.0132], ["Si", 0.1673, 0.6673, 0.0524], ["Si", 0.3335, 0.0005, 0.0528], ["Si", 0.1671, 0.1674, 0.0514], ["Si", 0.3337, 0.5, 0.0521], ["Si", 0.4997, 0.833, 0.0522], ["Si", 0.5008, 0.333, 0.0513], ["Si", 0.6667, 0.6668, 0.0518], ["Si", 0.8334, 0.0004, 0.0513], ["Si", 0.667, 0.1672, 0.0519], ["Si", 0.8331, 0.5009, 0.0512], ["Si", 0.0002, 0.8332, 0.0518], ["Si", 0.9997, 0.333, 0.0519], ["C", 0.1667, 0.5, 0.0648], ["C", 0.3333, 0.8333, 0.0648], ["C", 0.1667, 1.0, 0.0648], ["C", 0.3333, 0.3333, 0.0648], ["C", 0.5, 0.6667, 0.0648], ["C", 0.5, 0.1667, 0.0648], ["C", 0.6667, 0.5, 0.0648], ["C", 0.8333, 0.8333, 0.0648], ["C", 0.6667, 1.0, 0.0648], ["C", 0.8333, 0.3333, 0.0648], ["C", 0.0, 0.6667, 0.0648], ["C", 0.0, 0.1667, 0.0648], ["Si", 0.1667, 0.5, 0.1039], ["Si", 0.3333, 0.8333, 0.1039], ["Si", 0.1667, 1.0, 0.1039], ["Si", 0.3333, 0.3333, 0.1039], ["Si", 0.5, 0.6667, 0.1039], ["Si", 0.5, 0.1667, 0.1039], ["Si", 0.6667, 0.5, 0.1039], ["Si", 0.8333, 0.8333, 0.1039], ["Si", 0.6667, 1.0, 0.1039], ["Si", 0.8333, 0.3333, 0.1039], ["Si", 0.0, 0.6667, 0.1039], ["Si", 0.0, 0.1667, 0.1039], ["C", 0.1667, 0.6667, 0.117], ["C", 0.3333, 0.0, 0.117], ["C", 0.1667, 0.1667, 0.117], ["C", 0.3333, 0.5, 0.117], ["C", 0.5, 0.8333, 0.117], ["C", 0.5, 0.3333, 0.117], ["C", 0.6667, 0.6667, 0.117], ["C", 0.8333, 0.0, 0.117], ["C", 0.6667, 0.1667, 0.117], ["C", 0.8333, 0.5, 0.117], ["C", 0.0, 0.8333, 0.117], ["C", 0.0, 0.3333, 0.117], ["Si", 0.1667, 0.6667, 0.1559], ["Si", 0.3333, 0.0, 0.1559], ["Si", 0.1667, 0.1667, 0.1559], ["Si", 0.3333, 0.5, 0.1559], ["Si", 0.5, 0.8333, 0.1559], ["Si", 0.5, 0.3333, 0.1559], ["Si", 0.6667, 0.6667, 0.1559], ["Si", 0.8333, 0.0, 0.1559], ["Si", 0.6667, 0.1667, 0.1559], ["Si", 0.8333, 0.5, 0.1559], ["Si", 0.0, 0.8333, 0.1559], ["Si", 0.0, 0.3333, 0.1559], ["C", 1.0, 0.5, 0.1688], ["C", 0.1667, 0.8333, 0.1688], ["C", 0.0, 0.0, 0.1688], ["C", 0.1667, 0.3333, 0.1688], ["C", 0.3333, 0.6667, 0.1688], ["C", 0.3333, 0.1667, 0.1688], ["C", 0.5, 0.5, 0.1688], ["C", 0.6667, 0.8333, 0.1688], ["C", 0.5, 1.0, 0.1688], ["C", 0.6667, 0.3333, 0.1688], ["C", 0.8333, 0.6667, 0.1688], ["C", 0.8333, 0.1667, 0.1688], ["Si", 1.0, 0.5, 0.2079], ["Si", 0.1667, 0.8333, 0.2079], ["Si", 0.0, 0.0, 0.2079], ["Si", 0.1667, 0.3333, 0.2079], ["Si", 0.3333, 0.6667, 0.2079], ["Si", 0.3333, 0.1667, 0.2079], ["Si", 0.5, 0.5, 0.2079], ["Si", 0.6667, 0.8333, 0.2079], ["Si", 0.5, 1.0, 0.2079], ["Si", 0.6667, 0.3333, 0.2079], ["Si", 0.8333, 0.6667, 0.2079], ["Si", 0.8333, 0.1667, 0.2079], ["C", 0.1667, 0.6667, 0.2209], ["C", 0.3333, 0.0, 0.2209], ["C", 0.1667, 0.1667, 0.2209], ["C", 0.3333, 0.5, 0.2209], ["C", 0.5, 0.8333, 0.2209], ["C", 0.5, 0.3333, 0.2209], ["C", 0.6667, 0.6667, 0.2209], ["C", 0.8333, 0.0, 0.2209], ["C", 0.6667, 0.1667, 0.2209], ["C", 0.8333, 0.5, 0.2209], ["C", 0.0, 0.8333, 0.2209], ["C", 0.0, 0.3333, 0.2209], ["H", 0.1667, 0.6667, 0.243], ["H", 0.3333, 0.0, 0.243], ["H", 0.1667, 0.1667, 0.243], ["H", 0.3333, 0.5, 0.243], ["H", 0.5, 0.8333, 0.243], ["H", 0.5, 0.3333, 0.243], ["H", 0.6667, 0.6667, 0.243], ["H", 0.8333, 0.0, 0.243], ["H", 0.6667, 0.1667, 0.243], ["H", 0.8333, 0.5, 0.243], ["H", 0.0, 0.8333, 0.243], ["H", 0.0, 0.3333, 0.243], ["Si", 0.7917, 0.8305, 0.7257], ["O", 0.1735, 0.8331, 0.6985], ["Si", 0.0098, 0.7619, 0.8947], ["O", 0.4342, 0.5531, 0.7009], ["O", 0.5212, 0.2197, 0.6394], ["O", 0.1762, 0.4756, 0.7555], ["O", 0.4496, 0.3464, 0.6839], ["O", 0.3609, 0.9977, 0.9219], ["O", 0.6015, 0.6587, 0.9099], ["O", 0.6431, 0.134, 0.9233], ["O", 0.8795, 0.3674, 0.9228], ["O", 0.0081, 0.0256, 0.5992], ["Ga", 0.315, 0.4094, 0.8252], ["O", 0.4725, 0.4087, 0.8387], ["O", 0.8065, 0.4114, 0.7449], ["Si", 0.9286, 0.8541, 0.9454], ["Si", 0.177, 0.8099, 0.6328], ["Ga", 0.6517, 0.4991, 0.8188], ["O", 0.7902, 0.4612, 0.6416], ["Si", 0.1949, 0.9126, 0.8465], ["O", 0.7338, 0.9385, 0.6492], ["O", 0.4411, 0.6798, 0.7481], ["O", 0.0372, 0.8429, 0.8324], ["O", 0.2081, 0.3086, 0.7149], ["O", 0.0973, 0.1876, 0.7632], ["Ga", 0.4761, 0.2367, 0.851], ["O", 0.6886, 0.317, 0.5981], ["Si", 0.0621, 0.833, 0.7211], ["O", 0.6948, 0.1282, 0.7323], ["O", 0.689, 0.3259, 0.9643], ["O", 0.4947, 0.7975, 0.8388], ["O", 0.6037, 0.4329, 0.7819], ["Si", 0.3311, 0.7194, 0.8274], ["Si", 0.1382, 0.0603, 0.7692], ["O", 0.199, 0.8546, 0.9677], ["O", 0.1446, 0.9729, 0.7417], ["Si", 0.6957, 0.2361, 0.7561], ["O", 0.2309, 0.726, 0.6539], ["O", 0.031, 0.5134, 0.9677], ["O", 0.0082, 0.9359, 0.7876], ["Si", 0.8324, 0.1225, 0.7212], ["O", 0.481, 0.7358, 0.6304], ["O", 0.6981, 0.0787, 0.8413], ["O", 0.3317, 0.1594, 0.5988], ["Si", 0.9295, 0.7819, 0.8067], ["O", 0.5073, 0.9562, 0.8819], ["O", 0.004, 0.7242, 0.638], ["Si", 0.3307, 0.5869, 0.7727], ["O", 0.531, 0.201, 0.7543], ["O", 0.0299, 0.8181, 0.9263], ["O", 0.7507, 0.1983, 0.6449], ["Si", 0.6065, 0.9339, 0.8589], ["O", 0.1674, 0.3642, 0.9662], ["Ga", 0.7661, 0.2461, 0.8222], ["O", 0.6458, 0.8224, 0.9666], ["O", 0.008, 0.9909, 0.9658], ["Si", 0.4751, 0.7074, 0.7154], ["O", 0.9804, 0.5215, 0.6001], ["Si", 0.3418, 0.9967, 0.9547], ["Si", 0.4636, 0.2955, 0.766], ["Si", 0.0788, 0.3943, 0.8459], ["O", 0.004, 0.6074, 0.8931], ["O", 0.7093, 0.8821, 0.8743], ["O", 0.3195, 0.6493, 0.967], ["O", 0.9934, 0.6735, 0.7366], ["Si", 0.2211, 0.7174, 0.6875], ["O", 0.8403, 0.1233, 0.6887], ["Si", 0.0063, 0.169, 0.6106], ["O", 0.8314, 0.7065, 0.9648], ["O", 0.8136, 0.6377, 0.5986], ["O", 0.4771, 0.5233, 0.5985], ["O", 0.7034, 0.8296, 0.5999], ["Si", 0.4015, 0.0929, 0.6199], ["O", 0.4406, 0.3767, 0.7399], ["Si", 0.7592, 0.2525, 0.9441], ["O", 0.6463, 0.8056, 0.7094], ["Si", 0.8248, 0.1078, 0.6559], ["O", 0.3186, 0.6978, 0.7937], ["O", 0.1639, 0.5225, 0.922], ["O", 0.8563, 0.7423, 0.8833], ["O", 0.3372, 0.1392, 0.9662], ["O", 0.9672, 0.287, 0.7307], ["O", 0.8609, 0.1642, 0.5977], ["Ga", 0.589, 0.6617, 0.9465], ["O", 0.4824, 0.9981, 0.9685], ["Ga", 0.993, 0.4999, 0.7285], ["O", 0.9281, 0.6492, 0.7898], ["O", 0.4817, 0.0226, 0.6011], ["Ga", 0.4947, 0.5017, 0.6614], ["O", 0.8549, 0.9991, 0.7357], ["O", 0.1381, 0.2845, 0.8382], ["O", 0.1066, 0.555, 0.6986], ["Si", 0.6906, 0.2951, 0.6312], ["O", 0.189, 0.8163, 0.5992], ["O", 0.1521, 0.8831, 0.8788], ["Si", 0.8961, 0.5844, 0.6196], ["O", 0.6584, 0.6591, 0.6488], ["O", 0.8336, 0.8887, 0.9237], ["Ga", 0.8076, 0.5829, 0.7603], ["Si", 0.1233, 0.313, 0.7422], ["O", 0.3085, 0.172, 0.7798], ["O", 0.9874, 0.1722, 0.6433], ["Si", 0.3797, 0.573, 0.6178], ["Si", 0.7468, 0.7928, 0.8964], ["O", 0.3815, 0.7675, 0.7003], ["O", 0.6575, 0.3339, 0.8321], ["O", 0.31, 0.0784, 0.8392], ["O", 0.5018, 0.4997, 0.9662], ["O", 0.9555, 0.3839, 0.8262], ["Si", 0.0166, 0.4712, 0.904], ["O", 0.3659, 0.4795, 0.7901], ["O", 0.924, 0.8369, 0.7074], ["O", 0.7455, 0.7046, 0.7482], ["O", 0.8273, 0.1823, 0.9653], ["O", 0.1481, 0.3107, 0.5981], ["Si", 0.3818, 0.3838, 0.7099], ["Si", 0.5064, 0.0766, 0.9026], ["O", 0.0348, 0.3883, 0.8778], ["O", 0.7485, 0.214, 0.785], ["O", 0.7599, 0.6975, 0.8177], ["O", 0.2791, 0.6057, 0.5974], ["O", 0.3294, 0.4648, 0.6437], ["Si", 0.6516, 0.7899, 0.6321], ["Si", 0.1716, 0.5108, 0.9548], ["O", 0.2771, 0.9795, 0.6405], ["O", 0.2558, 0.8085, 0.836], ["O", 0.5119, 0.2091, 0.8858], ["O", 0.2451, 0.5498, 0.8395]]}, "definitions": "The barrier for holes is the channel's valence edge less the insulator's, and that for electrons is the insulator's conduction edge less the channel's. By our own rule, the glass's valence edge passes over one filled level for every 20 anions, which in oxides usually puts it 0.2 to 0.7 eV under the highest, and with nitrogen can put it further. Its conduction edge passes over up to as many empty levels that are spread over fewer than ten atoms.", "run_times": ["r²SCAN and HSE06 on the channel's crystal (8 atoms): 8 s on 16 vCPUs (Intel Xeon).", "melt, quench and vibrations of the glass with PET-MAD, 6 runs (116 atoms): 928 to 2,333 s each on 4 vCPUs (AMD EPYC, Intel Xeon).", "r²SCAN relaxation of the glass in the DFT code, 6 runs (116 atoms): 116 to 770 s each on 16 vCPUs (AMD EPYC, Intel Xeon).", "levels of the glass in the DFT code, once with HSE06 and twice with dielectric-dependent PBE0, 6 runs (116 atoms): 387 to 1,150 s each on 16 vCPUs (AMD EPYC, Intel Xeon).", "melt and quench of the insulator on the channel with PET-MAD, 10 runs (296 atoms): 733 to 2,081 s each on 16 vCPUs (AMD EPYC, Intel Xeon).", "r²SCAN relaxation of the stack in the DFT code, 10 runs (392 atoms): 234 to 680 s each on 16 vCPUs (Intel Xeon)."]}